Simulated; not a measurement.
{"formula": "Ta3ReRu", "space_group": "P4/mmm", "property": "Mössbauer parameters", "of": {"nucleus": "99Ru"}, "method": {"name": "r²SCAN", "program": "dft", "known_error": "In our tests its isomer shifts missed 11 measured ones by 0.06 mm/s on average, of a range of 1.9."}, "notes": ["The parameters are for atoms at rest. Velocities are for the γ ray of 89.4 keV. The coupling is eQVzz, for the excited level's tabulated quadrupole moment Q of +231 mb (Stone, IAEA, INDC(NDS)-0833, 2021).", "The hyperfine field rests on the calculated magnetic order, leaves out its orbital and dipolar parts, which can be as large, and isn't given as a value. In our tests on two oxides, with parallel spins, it was 0.9 and 2.9 times the measured one.", "The isomer shift is against Ru metal, from the density at the nucleus by a straight line that is fitted to the measured shifts of 11 sites. Four of those are complex ions, which we calculated in salts of our own choice. We haven't compared this nucleus's calculated couplings with measured ones.", "Spin–orbit coupling is left out, which can move the gradients at and beside Ta and Re. In our tests it moved some heavy elements' by next to nothing, and Bi's in Bi₂Se₃ by over half.", "The gradients are those of the magnetic state, whose order, uneven filling of the orbitals or slight distortion can give a site a gradient or an asymmetry that the structure's symmetry forbids.", "The remaining notes are on the crystal's structure and ground state.", "The magnetic orders were compared without spin–orbit coupling, which is strong on Ru, and can change which is lowest."], "caution": "The crystal's structure or ground state is in some doubt; see the notes after the results.", "values": {"sites": {"Ru": {"isomer_shift_mm_per_s": -0.03, "quadrupole_coupling_mm_per_s": -0.3, "Vzz_1e21_V_per_m2": -3.84, "asymmetry": 0, "Vzz_axis": "along c", "contact_hyperfine_field_T": null}}}, "structure": {"cell": {"a": 3.191, "c": 16.071}, "sites": [["Ta", "1a", 0, 0, 0], ["Ta", "1d", 0.5, 0.5, 0.5], ["Ta", "2g", 0, 0, 0.196], ["Ta", "2g", 0, 0, 0.3925], ["Re", "2h", 0.5, 0.5, 0.292], ["Ru", "2h", 0.5, 0.5, 0.0963]], "relaxed_in": "r²SCAN", "starting_structure": "a calculated one, made by putting other elements into a structure from the Materials Project or the Crystallography Open Database and relaxing it with the learned potential PET-OMat"}, "ground_state": {"method": "r²SCAN", "program": "dft", "energy_above_hull_meV_per_atom": 56, "magnetic_order": "ferromagnetic", "kind_of_order_is_decided_in_this_method": false}, "notes_on_the_results": {"notes": ["At Ru the calculation gives a contact hyperfine field of +3.8 T, counted as positive along the crystal's net spin moment.", "By Löwdin's projections, Ru's d orbitals hold 7.34 electrons, and dxy + dx²−y² − (dxz + dyz)/2 − dz² is +0.01, with z along the axis of Vzz. These counts move charge from anions to cations, so they compare only between sites with like neighbours, and to about 0.03 electron. A positive imbalance makes Vzz more positive, but uneven p orbitals, which aren't counted, often outweigh it.", "The remaining notes are on the crystal's structure and ground state.", "The magnetic order is undecided, since the lowest states are too close to rank with confidence. DFT often gives a metal weak moments that the real one lacks, so this one's may not be real."]}, "run_times": {"this_property": ["r²SCAN single point with electric field gradients, 2 runs (10 atoms, spin-polarised): 60 s (1,176 k-points) and 80 s (2,592 k-points) on 16 vCPUs (Intel Xeon).", "r²SCAN single point (10 atoms, 512 k-points, spin-polarised): 1.7 min on 4 vCPUs (Intel Xeon).", "Together these used 44 vCPU-minutes."]}}